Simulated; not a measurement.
{"title": "F• breaking the last Si–Si back bond of (*Si)SiF₃, on Si(100)-(2×1), with one H on each dimer atom (after 2 HF)", "sort": "a radical's attack on the last back bond", "process": "chemical etching, by neutral molecules or atoms in a vacuum, with no ions, light or solvent", "equation": "(*Si)SiF₃ + F(g) → *Si• + SiF₄(g)", "notation": "A star marks an atom that is bound to the rest of the solid, a dot a dangling bond, and (g) one molecule or atom in the gas.", "surface": "Si(100)-(2×1), with one H on each dimer atom. On the reacting Si atom, F took the place of H. The surface had already been through (*Si)₂(*SiH)SiF + HF(g) → (*Si)₂SiF₂ + *SiH₂. Then came (*Si)₂SiF₂ + HF(g) → (*Si)SiF₃ + *SiH. Each earlier step gave the lowest such product that a search found, whatever its barrier.", "molecules": ["F, fluorine atom"], "series": [{"series": "A radical breaks one of a surface atom's bonds (the etchant: F; the atom's end groups: F₃; the atom's bonds to the solid: 1; the atom that the radical attacks: the reacting one; the earlier steps: 2 × HF; the kind of bond: one to the solid)", "what_changes": "the surface and its site", "here": "Si(100)-(2×1), with one H on each dimer atom; site 1; (*Si)SiF₃; bond to *Si (a back bond)"}, {"series": "A radical breaks one of a surface atom's bonds (the etchant: F; the surface: Si(100)-(2×1), with one H on each dimer atom; the site: 1; the atom's end groups at first: F; the atom that the radical attacks: the reacting one; the kind of bond: one to the solid; the earlier steps' gas: HF)", "what_changes": "the number of earlier steps on that atom, and where an atom has unlike bonds the one that breaks", "here": "2, (*Si)SiF₃, bond to *Si (a back bond)"}, {"series": "A radical breaks one of a surface atom's bonds (the etchant: X; the surface: Si(100)-(2×1), with one H on each dimer atom; the site: 1; the bond: to *Si (a back bond); the atom's end groups: X₃; the atom's bonds to the solid: 1; the atom that the radical attacks: the reacting one; the earlier steps: 2 × HX)", "what_changes": "the halogen X", "here": "F"}], "method": {"slab": "The slab was cut from the bulk crystal, with 7 atomic layers and an H-capped back. The lowest 2 layers and their H are held. For this record DFT relaxed all but the 32 held atoms of the slab's 84 (Si₅₆H₂₅F₃), in a periodic cell of 10.87 by 10.87 Å at 90° (1.18 nm²) that is 25 Å high.", "dft": "Plane-wave PAW DFT, with a cutoff of 570 eV (around which the plane waves fade out), a 2×2 mesh of k-points shifted from Γ by 0.5 and 0.5 of a step, Gaussian smearing of 0.01 eV and a dipole correction. Each gas is one molecule in a box, at the same cutoff. Structures were converged on r²SCAN+rVV10's own forces, to 0.03 eV/Å unless a doubt says otherwise, by our optimiser, in which a learned potential only chooses the next point. Each energy is then a single point with a search for lower electronic states, magnetic ones included. The values in HSE06-D3(BJ), rev-vdW-DF2 and RPBE are such single points on r²SCAN+rVV10's structures, and not those methods' own minima or saddles. RPBE has no dispersion term, so can put a state that dispersion binds, as it does a large adsorbed molecule, far too high.", "search": "Paths were searched with the potential PET-MAD (PET-MAD-S 1.6, learned from r²SCAN without spin), with D3(BJ) added. From 1 choice of reacting atoms it relaxed 95 poses with the bonds half made, tried to climb from 3 of them to saddles, and drove the bonds from 10 other starts, and found 13 paths, repeats included. One of the lowest paths was then tried in DFT. A lower path, or another reaction altogether, may exist. Any barrier between the gas and the path's start wasn't searched for in DFT. Beside those counts, a second search from 21 new starts, with another learned potential, offered DFT no further path. Paths that begin after some other reaction were refused. The lowest product was also sought by a second search, from new starts.", "zero_point_terms": "They are harmonic, from the vibrations of 10 atoms at and around the reacting bonds, with all the others held.", "warnings": "The optimiser's points go through the program's interface for dynamics, which can warn of a trajectory's energy whenever the search jumps to an unrelated structure. A real change of electronic state at a given structure shows against its single point, and is then listed as a doubt."}, "known_errors": ["For five abstractions of H from silanes and germane by H or Br atoms in the gas, whose measured activation energies are 0.03 to 0.22 eV, r²SCAN+rVV10 and HSE06-D3(BJ) gave no barrier, and CCSD(T) on r²SCAN+rVV10's paths was 67% too low, so all missed our mark. The highest step of one atom's removal didn't predict the measured activation energies of eight whole etches of Si and SiO₂, and missed our mark. Three of those, all by halogens or their atoms, had a stage for which no path to a stable product was found, and the other five were off by 0.8 eV on average (about 80%).", "In a random 44 steps with a whole barrier, a harder search from another seed moved that by a mean 0.04 eV (3%), and lowered no highest saddle by over 0.05 eV, but in two it found only a barrier 0.3 or 0.5 eV (5 or 48%) higher. Of eight with a partial or stray path, it lowered one by 1.05 eV (75% of those barriers' mean). Of 11 with no barrier, it gave a saddle in one. ", "Energies are electronic ones, extrapolated to no smearing, with no zero-point, thermal or entropy terms and no spin–orbit coupling. They hold for this slab and coverage, and the slab's size wasn't varied for this case.", "A surface that earlier steps prepared may not be in its lowest form. ", "The earlier steps leave the group in a pit, where its neighbours' new atoms can press on it, and its leaving relieves that strain. "], "doubts": ["Semilocal DFT spreads an unpaired electron too widely, which usually lowers a radical's barriers, and can remove them.", "This is the flat monohydride, whereas a wafer that was last cleaned in HF is rougher and richer in H.", "Some of these results are doubtful; see the notes after them."], "reacting_bonds": {"mechanism_searched": "The radical binds to the reacting Si atom, and the bond parts. An attack on the bond's other atom is another step.", "site_and_mechanism": "directly", "bonds_to_form": ["Si49–F85"], "bonds_to_break": ["Si49–Si48"]}, "outcome": "No barrier was found along this path. DFT followed it downhill to the reacted state. It starts 0.46 eV below the reactants apart, with the gas's nearest atom 3.0 Å from one of the surface's. The step's largest rise is from the path's end to the products apart.", "values": [{"quantity": "barrier from the path's start to its end", "definition": "No saddle was found, in r²SCAN+rVV10. The other methods didn't test that.", "eV": {"r²SCAN+rVV10": 0.0}}, {"quantity": "largest rise", "definition": "Each method's own largest rise from one state to a later one, between the reactants and the products, among the states that it calculated. In r²SCAN+rVV10 it's from the path's end to the products apart.", "eV": {"r²SCAN+rVV10": 0.3, "HSE06-D3(BJ)": 0.32, "rev-vdW-DF2": 0.25, "RPBE": 0.0}, "agreement": "The slab's 3 methods with dispersion span 0.07 eV, or 23% of r²SCAN+rVV10's value.", "zero_point_term_to_add_eV": {"r²SCAN+rVV10": -0.01}}, {"quantity": "reaction energy", "definition": "The energy of the products apart less that of the reactants apart. It's negative where the step releases energy. The surface after was relaxed from this path's end, and may not be in its lowest form.", "eV": {"r²SCAN+rVV10": -4.21, "HSE06-D3(BJ)": -3.98, "rev-vdW-DF2": -4.33, "RPBE": -4.67}, "agreement": "The slab's 3 methods with dispersion agree on the sign, and span 0.35 eV, or 8% of r²SCAN+rVV10's value. RPBE, without dispersion, has the same sign as r²SCAN+rVV10.", "zero_point_term_to_add_eV": {"r²SCAN+rVV10": 0.05}}, {"quantity": "reaction energy before anything leaves", "definition": "The energy of the path's end less that of the reactants apart.", "eV": {"r²SCAN+rVV10": -4.52, "HSE06-D3(BJ)": -4.3, "rev-vdW-DF2": -4.57, "RPBE": -4.44}, "agreement": "The slab's 3 methods with dispersion agree on the sign, and span 0.27 eV, or 6% of r²SCAN+rVV10's value. RPBE, without dispersion, has the same sign as r²SCAN+rVV10.", "zero_point_term_to_add_eV": {"r²SCAN+rVV10": 0.07}}, {"quantity": "desorption energy of what leaves", "definition": "The energy of the products apart less that of the path's end. It includes the surface's relaxation afterwards, and no barrier to it was searched for.", "eV": {"r²SCAN+rVV10": 0.3, "HSE06-D3(BJ)": 0.32, "rev-vdW-DF2": 0.25, "RPBE": -0.23}, "agreement": "The slab's 3 methods with dispersion agree on the sign, and span 0.07 eV, or 23% of r²SCAN+rVV10's value. RPBE, without dispersion, has the opposite sign to r²SCAN+rVV10.", "zero_point_term_to_add_eV": {"r²SCAN+rVV10": -0.01}}], "notes": ["A separate search over sites and conformers found no product of this equation alone that lies more than 0.05 eV below this path's."], "states": {"about": "All of these are r²SCAN+rVV10's, unless a key names another method. An atom's number is its place in the cell, and a bonded neighbour is any atom within about 1.3 times the sum of the covalent radii, which at a saddle can be a mere contact. Energies count from the surface before the step, with any arriving gas far away. Stiff vibrations are the harmonic ones above 1300 cm⁻¹, of the atoms around the reacting bonds alone. Bader's charges are left out where their basins were doubtful, and on a slab with covalent bonds between like atoms, where their signs can mislead. Löwdin's are on another scale, and are too positive by the electrons that their orbitals miss, as their mean shows. Atoms' moments are Hirshfeld's. A slab's gap and edges are those of the whole thin slab at its k-points, surface states and underside included, so they aren't the material's own. Those points omit Γ, so they can overstate even the slab's gap, and serve only to compare states. Where a molecule has no bound empty level, its LUMO is a state of its box. The dipole is the whole cell's, and is positive where its positive end is on top.", "in_order": [{"state": "the surface before the step", "is": "a minimum", "lengths_Å": {"Si49–Si48": 2.33}, "stiff_vibrations_per_cm": [2176], "bonded_neighbours_Å": {"Si48": "Si49 2.33, Si56 2.36, Si33 2.37, Si36 2.38", "Si49": "F81 1.58, F80 1.59, F83 1.59, Si48 2.33"}, "loewdin_charges_e": {"Si48": -0.08, "Si49": 1.66, "mean of all atoms": 0.04}, "gap_eV": {"r²SCAN+rVV10": 1.81, "HSE06-D3(BJ)": 2.25}, "band_edges_from_the_vacuum_eV": {"r²SCAN+rVV10": {"highest_filled": -5.55, "lowest_empty": -3.74}, "HSE06-D3(BJ)": {"highest_filled": -5.82, "lowest_empty": -3.57}}, "dipole_e_Å": -0.16}, {"state": "the arriving gas", "is": "an atom of F", "bonded_neighbours_Å": {"F85": "none"}, "loewdin_charges_e": {"F85": 0.0, "mean of all atoms": 0.0}, "moments_muB": {"molecule": 1.0, "F85": 1.0}}, {"state": "the path's start", "is": "no minimum, but the point from which DFT's free relaxation began, as the potential's search placed it", "energy_eV": -0.46, "lengths_Å": {"Si49–F85": 3.4, "Si49–Si48": 2.35}}, {"state": "the path's end", "is": "a minimum", "energy_eV": -4.52, "lengths_Å": {"Si49–F85": 1.56, "Si49–Si48": 4.61}, "stiff_vibrations_per_cm": [2160], "bonded_neighbours_Å": {"Si48": "Si36 2.32, Si56 2.34, Si33 2.35", "Si49": "F85 1.56, F81 1.56, F80 1.56, F83 1.56", "F85": "Si49 1.56"}, "loewdin_charges_e": {"Si48": 0.01, "Si49": 2.15, "F85": -0.46, "mean of all atoms": 0.04}, "moments_muB": {"cell": 1.0, "Si48": 0.53}, "gap_eV": {"r²SCAN+rVV10": 0.93, "HSE06-D3(BJ)": 1.26}, "dipole_e_Å": 0.03}, {"state": "the surface after the step", "is": "a minimum", "stiff_vibrations_per_cm": [2162], "bonded_neighbours_Å": {"Si48": "Si36 2.33, Si56 2.34, Si33 2.35"}, "loewdin_charges_e": {"Si48": 0.01, "mean of all atoms": 0.04}, "moments_muB": {"cell": 1.0, "Si48": 0.54}, "gap_eV": {"r²SCAN+rVV10": 0.93, "HSE06-D3(BJ)": 1.25}, "band_edges_from_the_vacuum_eV": {"r²SCAN+rVV10": {"highest_filled": -4.83, "lowest_empty": -3.9}, "HSE06-D3(BJ)": {"highest_filled": -5.02, "lowest_empty": -3.76}}, "dipole_e_Å": 0.04}, {"state": "the leaving gas", "is": "a molecule of SiF₄", "lengths_Å": {"Si49–F85": 1.56}, "bonded_neighbours_Å": {"Si49": "F83 1.56, F85 1.56, F81 1.56, F80 1.56", "F85": "Si49 1.56"}, "loewdin_charges_e": {"Si49": 2.19, "F85": -0.47, "mean of all atoms": 0.06}, "homo_lumo_gap_eV": {"r²SCAN+rVV10": 10.51, "HSE06-D3(BJ)": 11.53}}]}, "structures": {"about": "Positions in Å of the reacting groups and the atoms that hold them, with the vacuum along +z. The minima and saddles are r²SCAN+rVV10's. The slab is periodic in its plane, so two bonded atoms may be printed a cell apart.", "the path's start": "Si33 -0.06 5.42 12.48; Si36 2.77 2.82 12.39; Si48 1.28 4.01 13.83; Si49 1.52 5.24 15.82; Si56 0.43 2.11 14.95; F80 0.05 5.19 16.40; F81 2.52 4.57 16.83; F83 1.85 6.79 15.71; F85 1.49 6.35 19.04", "the path's end": "Si33 -0.02 5.44 12.47; Si36 2.75 2.75 12.28; Si48 1.36 3.97 13.68; Si49 2.26 6.73 17.26; Si56 0.51 2.21 14.96; F80 1.19 5.89 16.49; F81 3.53 5.86 17.49; F83 2.64 8.00 16.44; F85 1.67 7.17 18.63"}, "notes_on_the_results": {"doubts": ["The program warned of the electronic state or energy of the path's end (changed spin)."]}, "run_times": ["r²SCAN+rVV10 relaxation, with the learned potential PET-MAD choosing the steps, 10 runs (80 to 85 atoms): 23 to 1,457 s each on 16 vCPUs (AMD EPYC, Intel Xeon).", "r²SCAN+rVV10 single point, with a search for lower electronic states, 12 runs (80 to 85 atoms): 44 to 630 s each on 16 vCPUs (AMD EPYC, Intel Xeon).", "search for the lowest product with the learned potential PET-MAD and D3(BJ), 3 runs (82 to 85 atoms): 54 to 248 s each on 16 vCPUs (AMD EPYC, Intel Xeon).", "r²SCAN+rVV10 relaxation of a molecule in the DFT code, with the learned potential PET-MAD choosing the steps, 4 runs (1 to 5 atoms): 11 to 25 s each on 8 vCPUs (AMD EPYC).", "r²SCAN+rVV10 single point of a molecule in the DFT code, with a search for lower electronic states, 4 runs (1 to 5 atoms): 17 to 25 s each on 8 vCPUs (AMD EPYC).", "relaxations with the learned potential PET-MAD and D3(BJ) (84 atoms): 257 s on 8 vCPUs (AMD EPYC).", "search for the step's paths with the learned potential PET-MAD and D3(BJ) (85 atoms): 696 s on 16 vCPUs (AMD EPYC).", "starts for a second search with the learned potential PET-MAD and D3(BJ) (85 atoms): 122 s on 8 vCPUs (AMD EPYC).", "searches for saddles and their ends with a learned potential, and not DFT (85 atoms): 34 s on one shared H100.", "r²SCAN+rVV10 search for saddles and their ends in the DFT code, with the learned potential PET-MAD choosing the steps (85 atoms): 2,268 s on 16 vCPUs (AMD EPYC).", "first guesses at the step's saddles with the learned potential PET-MAD and D3(BJ) (85 atoms): 115 s on 16 vCPUs (AMD EPYC).", "relaxations with a learned potential, and not DFT (80 atoms): 5 s on one shared H100.", "checks of the proposed structures with the learned potential PET-MAD and D3(BJ) (85 atoms): 30 s on 8 vCPUs (AMD EPYC).", "rev-vdW-DF2 single point of a molecule in the DFT code, with a search for lower electronic states, 2 runs (1 to 5 atoms): 17 s each on 8 vCPUs (AMD EPYC).", "RPBE single point of a molecule in the DFT code, with a search for lower electronic states, 2 runs (1 to 5 atoms): 8 to 10 s each on 8 vCPUs (AMD EPYC).", "HSE06-D3(BJ) single point of a molecule in the DFT code, with a search for lower electronic states, 2 runs (1 to 5 atoms): 10 to 16 s each on 8 vCPUs (AMD EPYC).", "rev-vdW-DF2 single point, with a search for lower electronic states (84 atoms): 46 s on 16 vCPUs (AMD EPYC).", "RPBE single point, with a search for lower electronic states (84 atoms): 26 s on 16 vCPUs (AMD EPYC).", "HSE06-D3(BJ) single point, with a search for lower electronic states (84 atoms): 14 s on one H200.", "rev-vdW-DF2 single points on 2 structures in the DFT code, with a search for lower electronic states (85 atoms): 176 s on 16 vCPUs (AMD EPYC).", "RPBE single points on 2 structures in the DFT code, with a search for lower electronic states (85 atoms): 149 s on 16 vCPUs (AMD EPYC).", "HSE06-D3(BJ) single points on 2 structures in the DFT code, with a search for lower electronic states (85 atoms): 25 s on one H200.", "r²SCAN+rVV10 force constants by finite differences in the DFT code, 3 runs (80 to 85 atoms): 335 to 3,143 s each on 16 vCPUs (AMD EPYC, Intel Xeon).", "r²SCAN+rVV10 force constants by finite differences in the DFT code, 2 runs (1 to 5 atoms): 24 to 86 s each on 8 vCPUs (AMD EPYC)."]}